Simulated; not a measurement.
{"formula": "Mg2FeIr5B2", "space_group": "P4/mbm", "property": "Mössbauer parameters", "of": {"nucleus": "193Ir"}, "method": {"name": "r²SCAN", "program": "dft", "known_error": "These runs use the DFT code's usual PAW data, as the ground state did."}, "notes": ["The hyperfine field rests on the calculated magnetic order, leaves out its orbital and dipolar parts, which can be as large, and isn't given as a value. It has hardly been tested at this nucleus, and may be several times off.", "Spin–orbit coupling is left out, which can move the gradients at and beside Ir. In our tests it moved some heavy elements' by next to nothing, and Bi's in Bi₂Se₃ by over half.", "The gradients are those of the magnetic state, whose order, uneven filling of the orbitals or slight distortion can give a site a gradient or an asymmetry that the structure's symmetry forbids.", "A range runs over a site's atoms, which the magnetic state makes differ.", "The remaining notes are on the crystal's structure and ground state.", "r²SCAN can give a metal moments that are too large, or that the real one lacks, and can choose the wrong order."], "caution": "Some of these results are doubtful; see the notes after them.", "values": {"sites": {"Ir1": {"isomer_shift_mm_per_s": -0.15, "quadrupole_splitting_mm_per_s": -1.5, "Vzz_1e21_V_per_m2": -9.68, "asymmetry": {"from": 0.11, "to": 0.21}, "Vzz_axis": "at right angles to c", "contact_hyperfine_field_T": null}, "Ir2": {"isomer_shift_mm_per_s": -0.18, "quadrupole_splitting_mm_per_s": {"from": 1.07, "to": 1.18}, "Vzz_1e21_V_per_m2": {"from": 6.96, "to": 7.62}, "asymmetry": {"from": 0.0, "to": 0.07}, "Vzz_axis": "at right angles to c", "contact_hyperfine_field_T": null}}, "mean_isomer_shift_mm_per_s": -0.17}, "structure": {"cell": {"a": 9.375, "c": 2.919}, "sites": [["Mg", "4g", 0.1766, 0.6766, 0], ["Fe", "2a", 0, 0, 0], ["Ir", "2c", 0, 0.5, 0.5], ["Ir", "8j", 0.0711, 0.2141, 0.5], ["B", "4g", 0.3742, 0.8742, 0]], "relaxed_in": "r²SCAN", "starting_structure": "a calculated one from the Materials Project"}, "ground_state": {"method": "r²SCAN", "program": "dft", "energy_above_hull_meV_per_atom": 0, "magnetic_order": "antiferromagnetic"}, "notes_on_the_results": {"notes": ["The parameters are for atoms at rest. Velocities are for the γ ray of 73 keV. The splitting has the sign of eQVzz, for the ground level's tabulated quadrupole moment Q of +751 mb (Stone, IAEA, INDC(NDS)-0833, 2021). A site's number counts its element's sites in the structure's order.", "At Ir1, a coarser mesh of k-points changes the quadrupole splitting by 0.24 mm/s.", "At Ir1 the calculation gives a contact hyperfine field of zero.", "At Ir2, a coarser mesh of k-points changes the quadrupole splitting by 0.13 mm/s.", "At Ir2 the calculation gives a contact hyperfine field of size 43.9 T.", "By Löwdin's projections in the DFT code, Ir1's d orbitals hold 8.05 electrons, and dxy + dx²−y² − (dxz + dyz)/2 − dz² is +0.33, with z along the axis of Vzz; Ir2's d orbitals hold 8.13 electrons, and dxy + dx²−y² − (dxz + dyz)/2 − dz² is −0.33, with z along the axis of Vzz. These counts move charge from anions to cations, so they compare only between sites with like neighbours, and to about 0.03 electron. A positive imbalance makes Vzz more positive, but uneven p orbitals, which aren't counted, often outweigh it.", "The isomer shift is against Ir metal, from the density at the nucleus by a straight line that is fitted to the measured shifts of 7 sites. So few sites make the known error itself unsure, and five of them are complex ions, which we calculated in salts of our own choice."]}, "run_times": {"this_property": ["r²SCAN single point with electric field gradients (40 atoms, 198 k-points, spin-polarised): 4.9 min on 16 vCPUs (Intel Xeon).", "r²SCAN single point with electric field gradients on a coarser k-mesh as a check (40 atoms, 126 k-points, spin-polarised): 2.7 min on 16 vCPUs (Intel Xeon).", "r²SCAN single point (40 atoms, 180 k-points, spin-polarised): 90 s on 16 vCPUs (AMD EPYC).", "Together these used 2.4 vCPU-hours."]}}